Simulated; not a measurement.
{"material": "amorphous Hf₂Si₂O₅N₂", "defect": "interstitial Ag", "method": "These results are calculated by density functional theory, in the hybrid HSE06 unless a key names another functional. The film is modelled by 6 periodic cells, with no surface, which were chosen from 12 for a low energy, a wide gap and few dangling bonds. First the learned potential PET-MAD-S 1.6 quenched them from the melt at about 70 K/ps, with springs to keep hot anions from pairing. r²SCAN then aged each by keeping whichever of over 100 local disturbances lowered it, and r²SCAN+rVV10 relaxed it to zero stress. Plain r²SCAN then relaxed its atoms once more. Each site is a random hollow of a cell. The film only relaxes about the defect, and isn't melted or annealed with it, so an impurity that was there during growth may be bonded otherwise. The search can move the defect by a bond or more, and to another place at each charge. Our plane-wave PAW DFT code relaxed each charge at fixed volume and spin, first in r²SCAN (500 eV) from distorted starts and from the neighbouring charges' structures, and then in HSE06 (450 eV) from the best of those, and at some sites also from the bond that two holes make in the cell with nothing added, at Γ. Spin–orbit coupling and zero-point motion are left out. Charged cells have Kumagai and Oba's correction, and vertical levels that of Gake et al., both in our own code, with the film's dielectric constants from perturbation theory in r²SCAN, at Γ in one to three of its cells. A carrier that is trapped away from the defect gets a point charge of its own, even in a neutral cell. Where such a neutral has one pair and no spin, the defect's point charge is shifted by the dipole of the ions' moves. With a distant carrier the correction is rough, and can be off by more than the error stated below.", "known_error": "In our tests, mostly on vacancies, H and main-group guests in oxides and nitrides, a site's thermodynamic level in HSE06 moved by 0.05 eV in VASP at the same structures (root mean square), by 0.2 in a cell four times as large, and by 0.2 with 60% more starts, which moved a mean of six sites by 0.1. Most hardly moved, and a few by 1 eV or more. Those starts moved HSE06's vertical levels by 0.4 eV, and formation energies in both HSE06 and r²SCAN by 0.2, apart from two sites in Si₃N₄. Where we compared them, HSE06's gaps of such cells lay from about 1.5 eV under measured ones (SiO₂ and AlN) to about 1 over (Nb₂O₅), so whether a level near an edge is in a real film's gap isn't settled.", "check_against_measurements": "We found no measured level of an identified defect in an amorphous nitride. In HSE06, eleven vertical levels in amorphous oxides were 0.9 eV from measured absorption, photoemission and detrapping energies (root mean square), which misses our bar of 0.6, though an absorption also has the attraction that these leave out. The error in a change was 1.2 eV, against 2.1 for predicting none. HSE06's thermodynamic levels in two silicate glasses failed against redox potentials in melts: under 80% of pairs were in order, and changes were worse than predicting none. A melt compensates each charge and these cells don't, and the errors follow the defect's charge, by about 1 eV for each unit.", "definitions": "A level is the Fermi level at which two relaxed charges are equal in energy, whatever barrier lies between them. A vertical level keeps the atoms of its first charge, and has no attraction between electron and hole. Each method's edges are its own highest filled and lowest empty levels of the same cell with nothing added. They can be tail states, and they and the film's own traps can lie on the miscoordinated atoms that a fast quench leaves. U is the level at which a charge gains an electron less that at which it loses one. It is given only at sites where every carrier is on or beside the defect, and the spin on the Ag changes in both steps with no bond between anions made or broken, so its mean needn't be the difference of the mean levels. A carrier counts as spread if under about half of it lies in a sphere of 15 atoms' volume. So small a cell can't hold a shallow, hydrogen-like state. A state with no unpaired electron is spin-restricted. Some vertical levels' final states were also tried with two unpaired electrons, of parallel or opposed spins, and the lowest that is on or beside the defect counts. Each method has its own state of each charge, which is the lowest that it found before any correction, except that one with a spread carrier has to be 0.7 eV lower to count, and one with a carrier trapped elsewhere 0.5 eV. Charges that weren't tried can be lower, as the film itself can trap further carriers. A bond is any contact within 0.45 Å of the covalent radii's sum that no third atom bridges at over 80°. But two cations, or two anions, that have two N or O neighbours in common count as bonded only if they share a filled orbital near the gap. Formation energies have the Fermi level at the method's own valence edge, and exchange atoms with fcc Ag. They leave out what the glass itself gained, where undoing the defect shows a gain. If the Ag held all the change, its formal valence would be the charge. An atom's spin or share is that in its Voronoi cell. Where a state lists contacts between the film's cations, two that have an N or O neighbour in common appear only if they share a filled orbital near the gap. A real bond can be missing from that list.", "charges_tried": ["+3", "+2", "+1", "0", "−1"], "site": "3 of 6", "place_angstrom": [0.31, 0.79, 11.18], "the_host_cells_atoms_by_number_of_bonds_in_r2scan": {"Hf": {"5": 3, "6": 10, "7": 6, "8": 1}, "N": {"3": 8, "4": 12}, "O": {"2": 19, "3": 29, "4": 2}, "Si": {"4": 20}}, "structure_before_relaxing_made_from_the_r2scan_host": {"lattice_angstrom": [[11.173, -0.176, -0.069], [-0.179, 10.905, -0.076], [-0.07, -0.076, 11.481]], "positions_angstrom": {"Hf1": [9.82, 8.28, 0.69], "Hf2": [6.39, 10.63, 3.7], "Hf3": [3.21, 0.43, 2.74], "Hf4": [1.34, 8.07, 3.59], "Hf5": [1.79, 8.19, 10.33], "Hf6": [5.56, 7.29, 6.98], "Hf7": [5.02, 3.92, 2.46], "Hf8": [0.6, 6.17, 7.95], "Hf9": [10.5, 5.46, 2.31], "Hf10": [8.42, 5.91, 7.16], "Hf11": [3.77, 10.14, 5.66], "Hf12": [1.84, 3.45, 2.27], "Hf13": [9.34, 8.34, 8.86], "Hf14": [0.58, 10.73, 4.97], "Hf15": [7.4, 6.37, 3.82], "Hf16": [4.96, 10.08, 8.61], "Hf17": [9.96, 3.58, 8.81], "Hf18": [3.8, 6.68, 1.12], "Hf19": [6.39, 7.44, 10.22], "Hf20": [0.14, 4.32, 5.33], "N21": [3.0, 10.17, 9.88], "N22": [1.26, 10.11, 2.89], "N23": [10.41, 0.23, 6.31], "N24": [4.33, 10.01, 3.67], "N25": [6.77, 5.69, 5.77], "N26": [5.77, 7.52, 0.62], "N27": [3.21, 7.57, 2.92], "N28": [-0.15, 3.75, 3.24], "N29": [8.05, 8.77, 10.76], "N30": [10.16, 4.67, 6.95], "N31": [0.41, 4.94, 9.56], "N32": [5.6, 9.84, 10.6], "N33": [5.9, 3.23, 7.0], "N34": [0.13, 6.4, 4.53], "N35": [2.65, 0.86, 4.87], "N36": [6.21, 8.26, 3.45], "N37": [6.58, 3.26, 1.05], "N38": [10.32, 7.41, 7.2], "N39": [2.17, 6.42, 11.23], "N40": [5.38, 3.5, 9.83], "O41": [4.33, 7.89, 5.35], "O42": [5.39, 3.59, 4.41], "O43": [4.85, 5.0, 0.46], "O44": [5.8, 5.7, 2.91], "O45": [6.05, 0.85, 8.27], "O46": [3.55, 0.02, 7.58], "O47": [10.53, 1.79, 8.65], "O48": [4.35, 5.33, 6.32], "O49": [3.27, 4.53, 8.61], "O50": [7.12, 5.39, 10.91], "O51": [9.33, 2.32, 4.76], "O52": [8.28, 7.71, 2.04], "O53": [7.72, 0.86, 0.13], "O54": [3.26, 2.95, 6.56], "O55": [5.73, 0.74, 5.55], "O56": [3.17, 4.92, 2.18], "O57": [9.19, 3.77, 10.67], "O58": [1.89, 7.54, 8.53], "O59": [3.61, 2.39, 2.49], "O60": [2.57, 3.73, 10.94], "O61": [8.31, -0.14, 4.65], "O62": [9.6, 10.22, 8.66], "O63": [3.36, 8.66, 0.29], "O64": [2.17, 3.65, 4.31], "O65": [8.97, 2.17, 2.0], "O66": [6.62, 1.28, 2.65], "O67": [8.96, 6.23, 9.4], "O68": [0.69, 4.64, 0.92], "O69": [8.75, 5.17, 3.04], "O70": [10.76, 0.79, 3.36], "O71": [9.62, 6.13, 0.47], "O72": [10.89, 8.16, 10.39], "O73": [1.35, 1.44, 1.63], "O74": [0.79, 2.49, 5.97], "O75": [1.96, 9.22, 5.37], "O76": [1.73, 5.15, 6.59], "O77": [4.94, 7.91, 8.85], "O78": [6.12, 5.7, 8.39], "O79": [7.99, 1.48, 6.75], "O80": [5.44, 9.36, 6.83], "O81": [8.77, 7.02, 5.28], "O82": [7.54, 7.78, 7.85], "O83": [10.33, 10.18, 1.06], "O84": [6.92, 9.84, 1.54], "O85": [10.72, 8.76, 4.64], "O86": [3.07, 1.92, 9.27], "O87": [7.95, 4.03, 8.35], "O88": [1.12, 0.15, 8.35], "O89": [0.06, 7.61, 2.02], "O90": [4.17, 0.23, 1.01], "Si91": [2.61, 0.43, 8.86], "Si92": [5.66, 4.38, 5.75], "Si93": [6.31, 4.06, 8.46], "Si94": [2.3, 2.42, 5.38], "Si95": [6.02, 4.16, 11.29], "Si96": [10.72, 0.36, 7.96], "Si97": [0.38, 0.22, 2.14], "Si98": [9.03, 0.92, 5.64], "Si99": [1.39, 4.95, 10.96], "Si100": [10.34, 7.39, 5.42], "Si101": [8.78, 5.3, 10.76], "Si102": [3.14, 4.48, 7.02], "Si103": [9.96, 2.28, 3.25], "Si104": [7.15, 10.2, -0.09], "Si105": [4.07, 10.05, -0.21], "Si106": [6.72, 8.21, 1.81], "Si107": [4.5, 8.25, 3.76], "Si108": [7.47, 1.9, 1.4], "Si109": [3.61, 3.38, 9.73], "Si110": [6.37, 1.56, 6.84], "Ag111": [0.31, 0.79, 11.18]}}, "gap_in_hse06_ev": 4.3, "gap_in_r2scan_ev": 3.34, "levels": [{"charges": "+3/+2", "above_valence_edge_in_hse06_ev": 0.28, "below_conduction_edge_in_hse06_ev": 4.02, "notes_on_hse06": ["Here a carrier lies mainly on the film's atoms beyond the defect's first neighbours at charge +3 and +2, in a trap that the film has anyway or that the defect made."]}, {"charges": "+2/+1", "above_valence_edge_in_hse06_ev": 0.77, "below_conduction_edge_in_hse06_ev": 3.53, "above_valence_edge_in_r2scan_ev": 0.21, "notes_on_hse06": ["Here a carrier lies mainly on the film's atoms beyond the defect's first neighbours at charge +2, in a trap that the film has anyway or that the defect made."]}, {"charges": "+1/0", "above_valence_edge_in_hse06_ev": 3.57, "below_conduction_edge_in_hse06_ev": 0.73, "above_valence_edge_in_r2scan_ev": 2.83}, {"charges": "0/−1", "above_valence_edge_in_hse06_ev": 2.96, "below_conduction_edge_in_hse06_ev": 1.34, "above_valence_edge_in_r2scan_ev": 2.29}, {"charges": "+1/−1", "above_valence_edge_in_hse06_ev": 3.27, "below_conduction_edge_in_hse06_ev": 1.04, "above_valence_edge_in_r2scan_ev": 2.56}], "vertical_levels": [{"from_charge": "0", "to_charge": "+1", "above_valence_edge_in_hse06_ev": 1.88, "below_conduction_edge_in_hse06_ev": 2.42}, {"from_charge": "0", "to_charge": "−1", "above_valence_edge_in_hse06_ev": 4.04, "below_conduction_edge_in_hse06_ev": 0.27}, {"from_charge": "−1", "to_charge": "0", "above_valence_edge_in_hse06_ev": 1.51, "below_conduction_edge_in_hse06_ev": 2.8}], "u_by_charge_in_hse06_ev": {"0": -0.61}, "states_in_hse06": [{"charge": "+3", "unpaired_electrons": 0, "carriers": "some trapped elsewhere in the film", "lowest_of_the_charges_tried_at_fermi_levels": "below 0.28 eV", "correction_included_in_hse06_ev": 1.96, "bonds_of_the_added_Ag": "O at 2.39, O at 2.49, O at 2.56 Å", "new_bonds_between_anions": ["N26–N32 at 1.56 Å"], "trapped_pairs": [{"what": "two holes, in a new bond", "mainly_on": [{"atom": "N26", "from_the_added_atom_angstrom": 5.8, "bonds": "N at 1.56, Si at 1.80, Hf at 2.23, Hf at 2.63 Å"}, {"atom": "N32", "from_the_added_atom_angstrom": 5.0, "bonds": "N at 1.56, Si at 1.78, Si at 1.79, Hf at 2.56 Å"}]}], "other_minima": [{"uncorrected_energy_over_this_in_hse06_ev": 0.1, "unpaired_electrons": 2}], "unpaired_electrons_tried_in_either_method": [0, 2], "starts": {"HSE06": 4, "r²SCAN": 18}, "largest_force_ev_per_angstrom": 0.038, "relaxed_positions_of_atoms_that_moved_over_0.15_angstrom": {"Hf19": [6.68, 7.23, 9.93], "N26": [5.81, 8.06, 0.32], "N32": [5.57, 9.38, 11.11], "O43": [4.91, 5.21, 0.42], "O44": [5.73, 5.83, 2.82], "O45": [6.17, 0.72, 8.37], "O47": [10.63, 1.77, 8.8], "O52": [8.21, 7.55, 1.92], "O53": [7.54, 0.86, 0.07], "O63": [3.18, 8.68, 0.41], "O67": [8.8, 6.32, 9.48], "O74": [0.8, 2.59, 6.11], "O84": [7.31, 9.87, 1.61], "Si105": [3.97, 10.01, -0.05], "Ag111": [-1.23, 1.31, 11.07]}}, {"charge": "+2", "unpaired_electrons": 1, "carriers": "some trapped elsewhere in the film", "lowest_of_the_charges_tried_at_fermi_levels": "above 0.28 eV and below 0.77 eV", "formation_energy_in_r2scan_ev": -0.49, "correction_included_in_hse06_ev": 1.04, "bonds_of_the_added_Ag": "O at 2.38, O at 2.44, O at 2.48 Å", "atoms_with_most_spin": [{"atom": "N26", "spin": 0.82, "from_the_added_atom_angstrom": 6.2, "bonds": "Si at 1.75, Hf at 2.23, Hf at 2.30 Å"}], "other_minima": [{"uncorrected_energy_over_this_in_hse06_ev": 2.73, "unpaired_electrons": 1}], "unpaired_electrons_tried_in_either_method": [1], "starts": {"HSE06": 3, "r²SCAN": 12}, "largest_force_ev_per_angstrom": 0.017, "relaxed_positions_of_atoms_that_moved_over_0.15_angstrom": {"Hf19": [6.55, 7.34, 9.97], "O67": [8.83, 6.3, 9.47], "Ag111": [-1.19, 1.28, 11.04]}}, {"charge": "+1", "unpaired_electrons": 0, "carriers": "on or beside the defect", "lowest_of_the_charges_tried_at_fermi_levels": "above 0.77 eV and below 3.27 eV", "formation_energy_in_r2scan_ev": -0.28, "correction_included_in_hse06_ev": 0.43, "bonds_of_the_added_Ag": "O at 2.37, O at 2.43, O at 2.48 Å", "unpaired_electrons_tried_in_either_method": [0, 2], "starts": {"HSE06": 2, "r²SCAN": 12}, "largest_force_ev_per_angstrom": 0.026, "relaxed_positions_of_atoms_that_moved_over_0.15_angstrom": {"Ag111": [-1.17, 1.29, 11.05]}}, {"charge": "0", "unpaired_electrons": 1, "carriers": "on or beside the defect", "formation_energy_in_r2scan_ev": 2.55, "bonds_of_the_added_Ag": "O at 2.54, Si at 2.82, Hf at 3.43 Å", "atoms_with_most_spin": [{"atom": "Ag111", "spin": 0.43}], "other_minima": [{"uncorrected_energy_over_this_in_hse06_ev": 0.11, "unpaired_electrons": 1}], "unpaired_electrons_tried_in_either_method": [1], "starts": {"HSE06": 3, "r²SCAN": 19}, "largest_force_ev_per_angstrom": 0.015, "relaxed_positions_of_atoms_that_moved_over_0.15_angstrom": {"O62": [9.79, 10.18, 8.68], "O88": [1.24, 0.18, 7.98], "Ag111": [0.68, 0.51, 10.84]}}, {"charge": "−1", "unpaired_electrons": 0, "carriers": "on or beside the defect", "lowest_of_the_charges_tried_at_fermi_levels": "above 3.27 eV", "formation_energy_in_r2scan_ev": 4.83, "correction_included_in_hse06_ev": -0.15, "bonds_of_the_added_Ag": "Si at 2.45, O at 2.50 Å", "unpaired_electrons_tried_in_either_method": [0], "starts": {"HSE06": 3, "r²SCAN": 24}, "largest_force_ev_per_angstrom": 0.032, "relaxed_positions_of_atoms_that_moved_over_0.15_angstrom": {"Hf1": [9.72, 8.17, 0.75], "Hf14": [0.51, 10.72, 4.77], "O52": [8.15, 7.56, 2.03], "O59": [3.73, 2.43, 2.61], "O71": [9.57, 5.99, 0.5], "O73": [1.52, 1.55, 1.94], "O74": [0.79, 2.59, 6.11], "O83": [9.99, 9.86, 1.55], "Si97": [0.31, 0.21, 1.85], "Ag111": [-0.09, 0.88, 11.02]}}]}